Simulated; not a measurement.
{"formula": "Sr2Mg3H10", "space_group": "C2/m", "property": "dielectric response", "method": {"name": "r²SCAN perturbation theory, at 0 K", "program": "dft", "known_error": "In our tests against measurements, in r²SCAN, electronic permittivities of main-group and closed-shell compounds were typically 4% too high (65 crystals)."}, "notes": ["The indices and the reflectance, at normal incidence, hold well below the gap and above the vibrations, and the polarisability is by Clausius and Mossotti's relation. A single permittivity is a mean over directions, and the single index and the reflectance follow from the mean electronic permittivity. The principal indices are listed lowest first, and the birefringence is their spread.", "Tensors have x along a and y in the plane of a and b, and a Born tensor is that of the atom at its site's listed position, with a row for each direction of the field. An element's sites are numbered in the structure's order.", "The listed frequencies are harmonic, at Γ and transverse, with each degenerate set given once, and a negative one is imaginary. Stability away from Γ wasn't calculated.", "The remaining notes are on the crystal's structure and ground state.", "The gap in r²SCAN is typically 20 to 30% too narrow, by our tests."], "values": {"static_permittivity": null, "electronic_permittivity": 3.97, "ionic_permittivity": null, "refractive_index": 1.99, "principal_refractive_indices": [1.979, 1.996, 2.0], "birefringence": 0.021, "reflectance_below_the_gap": 0.11, "electronic_polarisability_Å3_per_formula_unit": 20.4, "static_permittivity_tensor": null, "electronic_permittivity_tensor": [[3.98, 0, -0.01], [0, 4.0, 0], [-0.01, 0, 3.92]], "born_charges_e": [{"site": "Sr1", "mean": 2.29, "tensor": [[2.27, 0, -0.02], [0, 2.41, 0], [-0.06, 0, 2.19]]}, {"site": "Sr2", "mean": 2.31, "tensor": [[2.26, 0, -0.06], [0, 2.32, 0], [-0.05, 0, 2.35]]}, {"site": "Mg1", "mean": 1.75, "tensor": [[1.87, 0, -0.01], [0, 1.85, 0], [-0.02, 0, 1.52]]}, {"site": "Mg2", "mean": 1.68, "tensor": [[1.64, 0, 0], [0, 1.75, 0], [0.03, 0, 1.64]]}, {"site": "Mg3", "mean": 1.82, "tensor": [[1.86, 0, 0.07], [0, 1.67, 0], [0.11, 0, 1.94]]}, {"site": "H1", "mean": -1.05, "tensor": [[-1.04, 0.07, 0], [0.08, -1.13, -0.04], [-0.02, -0.01, -0.99]]}, {"site": "H2", "mean": -0.98, "tensor": [[-1.07, 0, -0.1], [0, -1.02, 0], [-0.12, 0, -0.85]]}, {"site": "H3", "mean": -0.96, "tensor": [[-1.02, 0, 0.06], [0, -0.97, 0], [0.06, 0, -0.9]]}, {"site": "H4", "mean": -1.02, "tensor": [[-0.91, 0, 0.02], [0, -1.07, 0], [0.06, 0, -1.1]]}, {"site": "H5", "mean": -1.01, "tensor": [[-0.86, 0, -0.03], [0, -1.03, 0], [-0.04, 0, -1.15]]}, {"site": "H6", "mean": -0.94, "tensor": [[-0.78, 0, -0.01], [0, -0.93, 0], [-0.01, 0, -1.11]]}, {"site": "H7", "mean": -0.96, "tensor": [[-1.08, -0.03, -0.01], [-0.04, -0.93, -0.01], [-0.03, 0.01, -0.85]]}, {"site": "H8", "mean": -0.99, "tensor": [[-1.03, 0.03, 0.05], [0.08, -1.0, -0.01], [0.05, -0.04, -0.92]]}], "infrared_active_frequencies_cm-1": [-128, 78, 87, 93, 132, 133, 147, 152, 156, 208, 244, 252, 271, 333, 403, 538, 548, 587, 620, 654, 675, 684, 720, 739, 781, 830, 853, 863, 883, 884, 920, 1009, 1017, 1055, 1100, 1126, 1173, 1203, 1251, 1279, 1293, 1325, 1390, 1406, 1477], "permittivity_that_each_adds": null, "other_optical_frequencies_cm-1": [69, 87, 93, 95, 115, 134, 173, 213, 224, 225, 251, 260, 267, 296, 417, 470, 489, 542, 609, 662, 680, 690, 725, 744, 820, 825, 830, 878, 959, 1010, 1013, 1024, 1117, 1143, 1188, 1210, 1238, 1286, 1344, 1369, 1445, 1525], "highest_polar_longitudinal_frequency_cm-1": 1482}, "structure": {"cell": {"a": 17.508, "b": 5.68, "c": 7.419, "beta": 111.31}, "sites": [["Sr", "4i", 0.1161, 0, 0.7211], ["Sr", "4i", 0.2196, 0, 0.3145], ["Mg", "4g", 0, 0.2428, 0], ["Mg", "4i", 0.3251, 0, 0.9805], ["Mg", "4i", 0.4247, 0, 0.5515], ["H", "4e", 0.25, 0.25, 0], ["H", "4h", 0, 0.2695, 0.5], ["H", "4i", 0.0157, 0, 0.1886], ["H", "4i", 0.262, 0, 0.7124], ["H", "4i", 0.3645, 0, 0.2574], ["H", "4i", 0.4791, 0, 0.8224], ["H", "8j", 0.1134, 0.2291, 0.0277], ["H", "8j", 0.1534, 0.2561, 0.4825]], "relaxed_in": "r²SCAN", "starting_structure": "a calculated one from the Materials Project"}, "ground_state": {"method": "r²SCAN", "program": "dft", "energy_above_hull_meV_per_atom": 1, "magnetic_order": "none"}, "notes_on_the_results": {"notes": ["The static permittivity is too unsure to count as a result. A vibration at Γ is imaginary, at 128i cm⁻¹, so in r²SCAN the crystal would distort, unless zero-point motion or heat holds it. The ions' response holds only at a minimum. Moving the atoms along the vibration at 128i cm⁻¹ would lower the space group to C2. From the electrons and the real vibrations alone, the static permittivity would be 54.4 along b, and from 14.7 to 18.7 in the plane of a and c, with a mean of 29.2.", "The lowest optical vibration's kinetic energy is 63% H and 35% Sr, and the highest one's 99% H.", "By site, the lowest vibration's kinetic energy is 20% H4, 19% Sr1, 18% H1, 17% H5 and 16% Sr2.", "The structure's symmetry forbids piezoelectricity."]}, "run_times": {"this_property": ["r²SCAN DFPT Γ-point phonons, permittivity and Born charges with their ground state (30 atoms, 36 k-points, further k-points of its own for the field's response): 43 s on 16 vCPUs (AMD EPYC)."]}}